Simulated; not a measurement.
{"formula": "Ti10Ge6C", "space_group": "P-31m", "property": "relaxed structure and formation energy", "method": {"name": "r²SCAN", "program": "dft", "known_error": "On alloys and other crystals with few anions or none in our tests, it missed measured formation enthalpies by 0.05 eV per atom and volumes by 1.5% on average. Its competing phases and elements may have used any of our builds. Put on one zero, their energies agreed within 0.13 meV per atom in nine of ten, but about one magnetic run in fifty ended in another state."}, "notes": ["A learned potential took the relaxation's first steps, and DFT finished it. No distortion of lower symmetry was looked for, except any that an order of spins or orbitals brings, so the crystal may be unstable against one.", "The hull is built from a list of measured and predicted phases of these elements, in the same method. Most of those were relaxed by a learned potential and then loosely by DFT, which in a few left the potential's cell as it was.", "In our tests the cohesive energies of 22 transition metals missed by 0.4 eV per atom on average, and a compound carries its elements' errors in proportion.", "The states at the Fermi level are averaged over about 0.1 eV.", "A label such as Ti1 counts that element's sites, in the structure's order.", "The formation energy is relative to ω-Ti (lower in r²SCAN than its usual form), diamond Ge and graphite.", "Our list of phases has no other structure of this formula, so none was compared."], "structure": {"cell": {"a": 7.529, "c": 5.22}, "sites": [["Ti", "2c", "1/3", "2/3", 0], ["Ti", "2d", "1/3", "2/3", 0.5], ["Ti", "6k", 0.2368, 0, 0.2394], ["Ge", "6k", 0.3977, 0, 0.7469], ["C", "1a", 0, 0, 0]], "relaxed_in": "r²SCAN", "before_relaxation": {"source": "a guess, made by putting other elements into another crystal's structure, and relaxing or resizing it with learned potentials", "space_group": "P-31m", "cell": {"a": 7.528, "c": 5.23}, "sites": [["Ti", "2c", "1/3", "2/3", 0], ["Ti", "2d", "1/3", "2/3", 0.5], ["Ti", "6k", 0.2368, 0, 0.2382], ["Ge", "6k", 0.398, 0, 0.7453], ["C", "1a", 0, 0, 0]]}}, "values": {"formation_energy_eV_per_atom": -0.831, "energy_above_hull_meV_per_atom": 0, "cohesive_energy_eV_per_atom": 5.4, "band_gap_eV": 0.0, "states_at_fermi_level_per_eV_per_atom": 0.51, "unenhanced_sommerfeld_coefficient_mJ_per_K2_per_mol_of_atoms": 1.21, "density_g_per_cm3": 6.0, "volume_Å3_per_atom": 15.07, "magnetic_order": "none", "dimensions_of_bonding": 3, "is_polar": false, "nearest_neighbours_Å": {"Ti–C": 2.18, "Ti–Ge": 2.61, "Ti–Ti": 2.61}, "neighbours": {"Ti1": "8 Ti (2 at 2.61 and 6 at 3.20 Å) and 6 Ge at 2.66 Å", "Ti2": "8 Ti (2 at 2.61 and 6 at 3.24 Å) and 6 Ge at 2.64 Å", "Ti3": "1 C at 2.18 Å, 5 Ge at 2.61 to 2.91 Å and 10 Ti at 3.07 to 3.25 Å", "Ge": "9 Ti at 2.61 to 2.91 Å and 2 Ge at 3.00 and 3.06 Å", "C": "6 Ti at 2.18 Å [CTi₆ octahedron]"}, "lowest_mixture_of_other_formulas": [{"formula": "Ti5Ge3C", "space_group": "P6_3/mcm", "share_of_atoms": 0.529, "formation_energy_eV_per_atom": -0.842, "structure_is_by_analogy": true}, {"formula": "Ti5Ge3", "space_group": "P6_3/mcm", "share_of_atoms": 0.471, "formation_energy_eV_per_atom": -0.75, "structure_is_from": "the Materials Project"}], "energy_above_that_mixture_meV_per_atom": -32}, "notes_on_the_results": {"notes": ["The relaxed crystal is itself among the listed phases, one built by analogy with a form of Nb₁₀Ge₆C.", "No lower state came from starting with parallel or opposed spins."]}, "run_times": {"relaxation_and_ground_state": ["The learned potential PET-MAD, first guess at the structure, which DFT may not use (17 atoms): 18 s on 4 vCPUs (AMD EPYC).", "r²SCAN single point, 4 runs (17 atoms): from 12 s (45 k-points, spin-polarised) to 14 s (200 k-points, light settings) on 4 vCPUs (AMD EPYC), summing to 53 s.", "r²SCAN single point, 9 runs: from 7 s (17 atoms, 175 k-points, spin-polarised, light settings) to 70 s (34 atoms, 100 k-points, spin-polarised, light settings) on 16 vCPUs (AMD EPYC), summing to 3.3 min.", "r²SCAN relaxation (17 atoms, 175 k-points, 4 steps): 13 s on 16 vCPUs (AMD EPYC).", "r²SCAN single point with band energies (17 atoms, 162 k-points, bands at 120 k-points): 15 s on 16 vCPUs (AMD EPYC).", "Together these used 65 vCPU-minutes."]}}